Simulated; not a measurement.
{"material": "amorphous Hf₀.₆Zn₀.₄O₀.₉₇N₀.₄₂ on Si", "family": "amorphous insulators on silicon, germanium and other cubic channels", "design": {"channel": "Si", "host": "Hf", "guest": "Zn", "share": 0.4, "nitrogen": 0.3}, "what": "one cell of amorphous Hf₀.₆Zn₀.₄O₀.₉₇N₀.₄₂", "formula": "Hf29Zn19N20O47", "method": "Quenched from the melt with the learned potential PET-MAD, which also gave the vibrations, and relaxed with its cell in r²SCAN (our DFT code). The gap with vibrations is from one snapshot, so its difference from the gap at rest is noisy. A gap is at Γ. It passes over one filled level for every 20 anions, and up to as many empty ones that are spread over fewer than ten atoms. The optical permittivity is from r²SCAN in VASP.", "check_against_measurements": {"summary": "This method failed its check, against internal photoemission from one group on 12 channels and photoemission from seven groups on silicon. Between channels, a change in the insulator's conduction edge over the channel's valence edge was 0.68 eV off (root mean square), where 0.5 was allowed and predicting no change gives 0.70. A change of insulator was 0.69 eV off for electrons, against 0.64, and 0.87 for holes, against 0.92. Without silica, both were about twice as far off as predicting no change. Against internal photoemission, the conduction edges of insulators other than silica lay 0.5 eV too low on silicon, on average, and 0.5 eV too high on germanium. Barriers for holes were 0.7 eV too high on average, and Al₂O₃'s and HfO₂'s on silicon 0.9 to 2.3 eV too high. Nine of the alloy channels weren't compared, SiGe among them. The channel's gap, which the barrier for electrons subtracts, is unchecked, as are the density, the permittivity and the bonds.", "properties": {}}, "caveats": ["By our own rule, a cell is partly crystallised if its cations' strongest Bragg peak is over half a perfect crystal's. Glassy ones have 0.15 to 0.4 of it, and some lie between.", "The hybrid's gaps of these glasses can miss those of real films by about 2 eV either way. Silica's is 9.9 eV against a measured 8.9 (Afanas'ev and Stesmans, 2000)."], "quench_ps": 13.8, "partly_crystallised": false, "density_g_cm3": 8.041, "optical_permittivity_zz": 4.708, "gap_ev": {"r2scan": 2.823, "hse06": 3.759, "dielectric_dependent_pbe0": 4.187, "dielectric_dependent_pbe0_with_vibrations": 3.893}, "cations": {"Hf": {"anions_around": 5.966, "median_bond_angstrom": 2.118}, "Zn": {"anions_around": 3.421, "median_bond_angstrom": 1.978}}, "largest_force_left_ev_angstrom": 0.029, "structure_from_learned_potential": {"lattice_angstrom": [[11.504, 0.0, 0.0], [0.0, 11.504, 0.0], [0.0, 0.0, 11.504]], "sites_fractional": [["O", 0.7526, 0.6467, 0.0449], ["O", 0.1448, 0.1292, 0.7985], ["O", 0.1003, 0.3553, 0.8973], ["N", 0.2267, 0.6245, 0.0063], ["Hf", 0.9287, 0.9031, 0.2693], ["O", 0.2823, 0.8386, 0.122], ["O", 0.212, 0.0464, 0.9747], ["Hf", 0.7099, 0.3977, 0.2998], ["Zn", 0.5484, 0.3661, 0.5243], ["Hf", 0.5339, 0.6112, 0.7632], ["N", 0.907, 0.1311, 0.9045], ["Hf", 0.2125, 0.6606, 0.8329], ["Hf", 0.13, 0.7862, 0.4148], ["O", 0.9888, 0.0293, 0.6319], ["Hf", 0.7915, 0.5547, 0.5463], ["O", 0.9722, 0.8615, 0.4494], ["Hf", 0.7785, 0.2698, 0.974], ["Zn", 0.2991, 0.4996, 0.0781], ["Hf", 0.7183, 0.8282, 0.7535], ["Hf", 0.8435, 0.9587, 0.543], ["O", 0.2693, 0.8343, 0.8688], ["N", 0.6818, 0.6644, 0.6432], ["O", 0.7052, 0.3659, 0.1053], ["O", 0.31, 0.1834, 0.3844], ["Hf", 0.0663, 0.5591, 0.6022], ["Zn", 0.373, 0.7317, 0.342], ["O", 0.5976, 0.7545, 0.8556], ["N", 0.8147, 0.8328, 0.9224], ["O", 0.1173, 0.3712, 0.2778], ["N", 0.364, 0.3147, 0.8553], ["O", 0.386, 0.6493, 0.8513], ["Hf", 0.1697, 0.2982, 0.4466], ["O", 0.635, 0.2247, 0.8648], ["Zn", 0.1784, 0.6995, 0.1476], ["Zn", 0.5127, 0.0105, 0.4292], ["O", 0.7426, 0.9073, 0.1358], ["Zn", 0.4481, 0.9681, 0.1636], ["Hf", 0.3843, 0.7647, 0.9973], ["N", 0.774, 0.1218, 0.6086], ["O", 0.3242, 0.602, 0.2306], ["O", 0.8989, 0.0652, 0.1893], ["N", 0.5441, 0.0543, 0.2814], ["O", 0.9086, 0.5489, 0.6825], ["N", 0.2982, 0.8594, 0.4157], ["Hf", 0.5156, 0.3446, 0.7859], ["Zn", 0.1235, 0.1252, 0.6297], ["O", 0.0896, 0.7249, 0.7126], ["O", 0.0374, 0.1925, 0.3975], ["N", 0.096, 0.6693, 0.2888], ["N", 0.4622, 0.0126, 0.5781], ["Zn", 0.927, 0.6949, 0.7704], ["Zn", 0.2685, 0.016, 0.3645], ["Hf", 0.7197, 0.0746, 0.2401], ["Zn", 0.1809, 0.5251, 0.3153], ["O", 0.9618, 0.5601, 0.1138], ["Zn", 0.5701, 0.6858, 0.5235], ["O", 0.6636, 0.9905, 0.8206], ["O", 0.7907, 0.9698, 0.3713], ["N", 0.2355, 0.246, 0.6078], ["O", 0.4416, 0.0656, 0.8163], ["Hf", 0.8606, 0.9872, 0.0131], ["Hf", 0.5548, 0.076, 0.9513], ["O", 0.5242, 0.6739, 0.0616], ["Hf", 0.351, 0.5613, 0.5614], ["O", 0.9998, 0.6333, 0.9078], ["O", 0.1933, 0.6513, 0.5128], ["N", 0.0992, 0.1633, 0.1325], ["O", 0.9498, 0.6136, 0.4729], ["N", 0.5785, 0.4855, 0.8809], ["N", 0.5306, 0.3291, 0.355], ["O", 0.7577, 0.568, 0.3687], ["Zn", 0.2314, 0.3338, 0.7575], ["O", 0.4806, 0.1701, 0.0792], ["Hf", 0.6059, 0.0739, 0.6738], ["Hf", 0.6346, 0.5225, 0.0432], ["Hf", 0.1627, 0.9873, 0.1289], ["Zn", 0.7832, 0.2282, 0.4841], ["N", 0.7766, 0.2238, 0.3152], ["O", 0.2956, 0.4442, 0.4266], ["Hf", 0.4366, 0.2062, 0.2585], ["Zn", 0.3601, 0.8705, 0.5787], ["O", 0.714, 0.1107, 0.0546], ["Hf", 0.4405, 0.4826, 0.303], ["O", 0.7275, 0.3934, 0.5082], ["Hf", 0.9771, 0.4585, 0.9704], ["O", 0.3121, 0.0578, 0.2035], ["O", 0.8305, 0.4185, 0.8981], ["O", 0.8902, 0.4133, 0.2809], ["Hf", 0.6533, 0.7993, 0.0237], ["Zn", 0.3722, 0.1574, 0.5844], ["O", 0.6796, 0.9152, 0.6024], ["Hf", 0.9636, 0.247, 0.2487], ["O", 0.2221, 0.9501, 0.6604], ["N", 0.505, 0.9106, 0.0183], ["Zn", 0.3878, 0.2949, 0.0095], ["O", 0.8795, 0.8345, 0.6786], ["O", 0.5355, 0.2348, 0.6372], ["Zn", 0.2074, 0.2793, 0.1668], ["O", 0.2146, 0.525, 0.7102], ["Hf", 0.0743, 0.1882, 0.951], ["O", 0.0678, 0.4085, 0.5316], ["O", 0.5862, 0.509, 0.214], ["O", 0.4174, 0.7137, 0.6327], ["Hf", 0.9192, 0.7255, 0.0423], ["Hf", 0.2768, 0.0068, 0.8199], ["Hf", 0.9249, 0.5874, 0.2935], ["N", 0.4654, 0.6148, 0.4224], ["N", 0.3536, 0.362, 0.1622], ["O", 0.1049, 0.9328, 0.2919], ["Zn", 0.0651, 0.8835, 0.6732], ["O", 0.8765, 0.7422, 0.2243], ["N", 0.4779, 0.4702, 0.6496], ["N", 0.0007, 0.8876, 0.0789], ["O", 0.9374, 0.3067, 0.0631], ["Zn", 0.8762, 0.1186, 0.7432]]}, "structure_after_r2scan": {"lattice_angstrom": [[11.732, -0.05, -0.104], [-0.05, 11.418, -0.397], [-0.104, -0.397, 11.5]], "sites_fractional": [["O", 0.7483, 0.6469, 0.0476], ["O", 0.1675, 0.1637, 0.8151], ["O", 0.1154, 0.3649, 0.9465], ["N", 0.2251, 0.6412, 0.9715], ["Hf", 0.9377, 0.9118, 0.2701], ["O", 0.2796, 0.8328, 0.1242], ["O", 0.1503, 0.0098, 0.9515], ["Hf", 0.7056, 0.4009, 0.2964], ["Zn", 0.5491, 0.369, 0.5272], ["Hf", 0.5418, 0.6082, 0.7632], ["N", 0.9051, 0.1209, 0.9049], ["Hf", 0.244, 0.6899, 0.7995], ["Hf", 0.1333, 0.7861, 0.411], ["O", 0.9904, 0.0413, 0.639], ["Hf", 0.7969, 0.5601, 0.5487], ["O", 0.9821, 0.8706, 0.4498], ["Hf", 0.7795, 0.2603, 0.9741], ["Zn", 0.2695, 0.4833, 0.9397], ["Hf", 0.7205, 0.8318, 0.74], ["Hf", 0.8481, 0.9651, 0.5396], ["O", 0.3068, 0.8491, 0.8715], ["N", 0.6771, 0.6682, 0.6348], ["O", 0.7113, 0.3757, 0.1012], ["O", 0.3146, 0.1765, 0.3916], ["Hf", 0.0645, 0.5681, 0.6066], ["Zn", 0.3664, 0.7272, 0.3357], ["O", 0.6071, 0.7595, 0.8451], ["N", 0.8215, 0.8249, 0.9107], ["O", 0.1121, 0.3642, 0.282], ["N", 0.3661, 0.3571, 0.8829], ["O", 0.4068, 0.6413, 0.8613], ["Hf", 0.1661, 0.2992, 0.4497], ["O", 0.6281, 0.2225, 0.8642], ["Zn", 0.1842, 0.6757, 0.1325], ["Zn", 0.513, 0.9955, 0.4309], ["O", 0.7509, 0.9028, 0.128], ["Zn", 0.4533, 0.9692, 0.1642], ["Hf", 0.3869, 0.7601, 0.0046], ["N", 0.7782, 0.1319, 0.6072], ["O", 0.3222, 0.5972, 0.2204], ["O", 0.8971, 0.0688, 0.1915], ["N", 0.5496, 0.0466, 0.2891], ["O", 0.9094, 0.5668, 0.6847], ["N", 0.2979, 0.8595, 0.4161], ["Hf", 0.5153, 0.3467, 0.792], ["Zn", 0.1287, 0.1237, 0.6346], ["O", 0.0864, 0.735, 0.7318], ["O", 0.0347, 0.1927, 0.3963], ["N", 0.0986, 0.6644, 0.2782], ["N", 0.4667, 0.0081, 0.5837], ["Zn", 0.9268, 0.7112, 0.7955], ["Zn", 0.27, 0.0094, 0.3534], ["Hf", 0.7193, 0.0702, 0.2389], ["Zn", 0.1815, 0.5204, 0.3028], ["O", 0.9477, 0.5535, 0.1221], ["Zn", 0.5792, 0.6698, 0.506], ["O", 0.6502, 0.9898, 0.812], ["O", 0.7992, 0.9772, 0.3692], ["N", 0.2398, 0.2398, 0.605], ["O", 0.419, 0.0888, 0.8452], ["Hf", 0.866, 0.9815, 0.0118], ["Hf", 0.553, 0.0726, 0.9537], ["O", 0.5314, 0.6787, 0.0637], ["Hf", 0.3437, 0.5586, 0.5628], ["O", 0.9752, 0.6179, 0.9201], ["O", 0.1832, 0.6582, 0.5135], ["N", 0.0982, 0.1525, 0.1326], ["O", 0.9533, 0.6142, 0.4747], ["N", 0.5978, 0.4866, 0.8722], ["N", 0.5347, 0.3366, 0.3584], ["O", 0.7531, 0.5734, 0.3716], ["Zn", 0.2592, 0.2987, 0.7632], ["O", 0.4927, 0.1718, 0.089], ["Hf", 0.6164, 0.0809, 0.6701], ["Hf", 0.6304, 0.5262, 0.0471], ["Hf", 0.1603, 0.9746, 0.1214], ["Zn", 0.7816, 0.2354, 0.4836], ["N", 0.7714, 0.2278, 0.3133], ["O", 0.2874, 0.444, 0.4236], ["Hf", 0.4382, 0.2031, 0.2709], ["Zn", 0.3585, 0.8697, 0.5814], ["O", 0.7166, 0.1045, 0.0515], ["Hf", 0.4309, 0.4785, 0.2937], ["O", 0.7287, 0.4009, 0.5148], ["Hf", 0.9721, 0.4531, 0.9759], ["O", 0.3126, 0.0547, 0.1928], ["O", 0.8468, 0.3811, 0.8807], ["O", 0.8863, 0.4147, 0.2897], ["Hf", 0.6545, 0.7982, 0.0139], ["Zn", 0.3741, 0.1494, 0.5729], ["O", 0.6876, 0.9213, 0.592], ["Hf", 0.9597, 0.2472, 0.251], ["O", 0.2123, 0.9523, 0.6676], ["N", 0.5111, 0.9093, 0.0181], ["Zn", 0.3948, 0.2955, 0.0297], ["O", 0.8799, 0.8433, 0.6704], ["O", 0.5364, 0.2368, 0.6392], ["Zn", 0.2088, 0.2688, 0.1731], ["O", 0.2191, 0.5354, 0.6985], ["Hf", 0.0667, 0.187, 0.9626], ["O", 0.0688, 0.4081, 0.5415], ["O", 0.5758, 0.5063, 0.2123], ["O", 0.3718, 0.7171, 0.6581], ["Hf", 0.9119, 0.7183, 0.054], ["Hf", 0.2674, 0.0118, 0.8265], ["Hf", 0.923, 0.5904, 0.2984], ["N", 0.4506, 0.6187, 0.4292], ["N", 0.3535, 0.3393, 0.1875], ["O", 0.1111, 0.9371, 0.2898], ["Zn", 0.0517, 0.8866, 0.6755], ["O", 0.8778, 0.7465, 0.2369], ["N", 0.4725, 0.4696, 0.6522], ["N", 0.9949, 0.8814, 0.0882], ["O", 0.9337, 0.2988, 0.0697], ["Zn", 0.8785, 0.1329, 0.7431]]}, "run_times": ["r²SCAN and HSE06 on the channel's crystal in our DFT code (8 atoms): 26 s on 16 vCPUs (Intel Xeon).", "melt, quench and vibrations of the glass with PET-MAD, 6 runs (115 atoms): 2,425 to 2,630 s each on 4 vCPUs (AMD EPYC).", "r²SCAN relaxation of the glass in our DFT code, 6 runs (115 atoms): 299 to 652 s each on 16 vCPUs (AMD EPYC, Intel Xeon).", "levels of the glass in our DFT code, once with HSE06 and twice with dielectric-dependent PBE0, 6 runs (115 atoms): 598 to 2,088 s each on 16 vCPUs (AMD EPYC, Intel Xeon).", "melt and quench of the insulator on the channel with PET-MAD, 10 runs (229 atoms): 528 to 1,390 s each on 16 vCPUs (AMD EPYC, Intel Xeon).", "r²SCAN relaxation of the stack in our DFT code, 10 runs (229 atoms): 184 to 527 s each on 16 vCPUs (AMD EPYC, Intel Xeon)."]}